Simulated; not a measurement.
{"formula": "AcFe2RhO6(O2)", "space_group": "P2/m", "property": "magnetic ground state among collinear orders", "method": {"name": "r²SCAN+U (U = 2.5 eV on Fe)", "program": "dft", "known_error": "On oxides and halides with a U in our tests, it told rightly whether a magnet has a net moment or is an antiferromagnet in 158 of 184, missed measured ordered moments by 0.3 μB on average, and gave an order to 10 of 11 that really have none."}, "notes": ["The moments are spins alone, and a site's is that within a sphere whose radius is about 0.4 of its atom's shortest bond. That holds only a third to three quarters of a 4d or 5d ion's spin.", "A label such as O3 counts that element's sites, in the structure's order.", "The values with spin–orbit coupling rest on a further run, with no atom moved and the spins started along c. All the others leave it out.", "The magnetic orders were compared without spin–orbit coupling, which is strong on Rh, and can change which is lowest."], "caution": "Some of these results are doubtful; see the notes after them.", "structure": {"cell": {"a": 4.553, "b": 7.01, "c": 5.168, "beta": 104.2}, "sites": [["Fe", "2i", 0, 0.2903, 0], ["Rh", "1g", 0.5, 0, 0.5], ["Ac", "1h", 0.5, 0.5, 0.5], ["O", "2m", 0.1166, 0, 0.6095], ["O", "2n", 0.108, 0.5, 0.7938], ["O", "4o", 0.3444, 0.1996, 0.237]], "relaxed_in": "r²SCAN+U (U = 2.5 eV on Fe)", "starting_structure": "a calculated one from the Alexandria database"}, "values": {"magnetic_order": "antiferromagnetic", "kind_of_order_is_decided_in_this_method": true, "net_moment_μB_per_formula_unit": 0.0, "site_moments_μB": {"Fe": [3.68, -3.68], "Rh": [0.54, -0.54], "O3": [0.05, -0.05], "O1": [0.21, -0.21]}, "with_spin_orbit": {"sizes_of_spin_moments_μB": {"Fe": 3.68, "Rh": 0.52, "O": {"from": 0.0, "to": 0.22}}}, "without_it_on_the_same_k_points": {"sizes_of_spin_moments_μB": {"Fe": 3.68, "Rh": 0.53, "O": {"from": 0.0, "to": 0.22}}}, "list_of_orders": [{"order": "the ground state's order (spins opposed in all of the Fe–Fe pairs at 2.95 Å, none at 4.55 Å and none at 5.18 Å)", "energy_meV_per_magnetic_atom": -5.2}, {"order": "spins opposed in all of the Fe–Fe pairs at 2.95 Å, all at 4.55 Å and none at 5.18 Å", "energy_meV_per_magnetic_atom": -0.7}, {"order": "parallel spins on Fe with Rh opposed", "energy_meV_per_magnetic_atom": 0}, {"order": "spins opposed in all of the Fe–Fe pairs at 2.95 Å, all at 4.55 Å and all at 5.18 Å", "energy_meV_per_magnetic_atom": 6.6}]}, "ground_state": {"method": "r²SCAN+U", "program": "dft", "energy_above_hull_meV_per_atom": 185}, "notes_on_the_results": {"notes": ["By their coarse meshes of k-points, the list's energies can be several meV off.", "The crystal's relaxation began in space group P-1 with 12 atoms in the primitive cell, and ended within 0.03 Å of the higher symmetry of space group P2/m.", "Spins are opposed in all of the Fe–Fe pairs at 2.94 Å and in all of the Fe–Rh pairs at 3.62 Å. The spins form alternating (010) layers, 2.0 to 2.9 Å apart. The pairs that O bridges at over 140° are Fe–O–Rh at 3.62 Å (144°), all opposed.", "This is the lowest state found from 19 collinear starts. The list's distances and energies, per Fe or Rh atom, are from rougher runs with fewer k-points, on the structure relaxed from parallel spins. With the two compared states relaxed and with the full k-points, this state lies 5.6 meV per Fe or Rh atom below the state whose large Fe spins are parallel. The list leaves out further states, from +7.9 up.", "The electrons with a U may settle in several states, and this is the lowest that a search found in this cell.", "The crystal has moments on Rh, which has no U, and in our tests on such compounds so narrow a gap in r²SCAN+U was typically a seventh of HSE06's."]}}